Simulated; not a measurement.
{"formula": "Ba(OH)I·4H2O", "space_group": "P-1", "property": "one free layer's structure and bands, and the energy to peel it off the crystal", "method": {"name": "r²SCAN+rVV10, with HSE06 for the gap that is marked so", "program": "dft", "known_error": "In our tests its exfoliation energies lay within the wide scatter of measurements for three crystals and 35% under the one measurement for a fourth, the gaps of 11 monolayers were on average a fifth narrower than tunnelling spectra give on a substrate (which itself narrows them), and the ionisation energies of three dichalcogenides were within 0.15 eV of the usual values on a substrate, so that with the narrow gaps their affinities came out 0.4 to 0.6 eV too large, while wide-gap BN's ionisation energy was 1.5 eV too small. Those tests were all without HSE06."}, "notes": ["The layers touch through hydrogen atoms and may be held by hydrogen bonds, which hold none of the crystals in our tests.", "Here k is in the reciprocal vectors of the layer's cell.", "The layer's other figures leave out spin–orbit coupling.", "The shortest contact between the crystal's layers is H–I.", "The layer was relaxed with about 14 Å of vacuum between its images, keeping its symmetry, and wasn't tested for distortions or unstable vibrations. Its cell is converged to about 0.3% by its stress, with any steps made between relaxations in fixed cells.", "The space group and the ground state are the bulk crystal's, as are the sizes of the errors in the later notes, though their warnings about the method hold for the layer too.", "The remaining notes are on the crystal's structure and ground state.", "The gap in r²SCAN+rVV10 is typically 20 to 30% too narrow, by our tests.", "With spin–orbit coupling a gap in r²SCAN+rVV10 is usually too narrow, so it needn't be nearer the real one than the gap without."], "caution": "Some of these results are doubtful; see the notes after them.", "structure": {"free_layer": {"layer_group_in_its_standard_setting": "p-1", "cell": {"a": 6.255, "b": 7.992, "gamma": 106.82}, "columns": ["element", "x", "y", "height_Å"], "atoms": [["Ba", 0.1718, 0.2805, -0.024], ["Ba", 0.8282, 0.7195, 0.024], ["O", 0.2094, 0.84, -1.635], ["O", 0.4293, 0.5936, -1.384], ["O", 0.8143, 0.015, -1.302], ["O", 0.842, 0.4185, -1.271], ["O", 0.4807, 0.1487, -1.244], ["O", 0.5193, 0.8513, 1.244], ["O", 0.158, 0.5815, 1.271], ["O", 0.1857, 0.985, 1.302], ["O", 0.5707, 0.4064, 1.384], ["O", 0.7906, 0.16, 1.635], ["H", 0.1812, 0.8503, -2.576], ["H", 0.4026, 0.531, -2.236], ["H", 0.8832, 0.0526, -2.17], ["H", 0.902, 0.4055, -2.155], ["H", 0.4464, 0.1782, -2.148], ["H", 0.3522, 0.685, -1.475], ["H", 0.3189, 0.9588, -1.401], ["H", 0.6782, 0.0598, -1.289], ["H", 0.7005, 0.3185, -1.21], ["H", 0.2995, 0.6815, 1.21], ["H", 0.3218, 0.9402, 1.289], ["H", 0.6811, 0.0412, 1.401], ["H", 0.6478, 0.315, 1.475], ["H", 0.5536, 0.8218, 2.148], ["H", 0.098, 0.5945, 2.155], ["H", 0.1168, 0.9474, 2.17], ["H", 0.5974, 0.469, 2.236], ["H", 0.8188, 0.1497, 2.576], ["I", 0.1567, 0.279, -3.693], ["I", 0.8433, 0.721, 3.693]], "relaxed_in": "r²SCAN+rVV10"}, "bulk_crystal": {"cell": {"a": 6.23, "b": 8.002, "c": 8.017, "alpha": 90.59, "beta": 107.17, "gamma": 90.56}, "sites": [["Ba", "2i", 0.1742, 0.0402, 0.2804], ["O", "2i", 0.159, 0.8455, 0.571], ["O", "2i", 0.1859, 0.8377, 0.9948], ["O", "2i", 0.2118, 0.1741, 0.8356], ["O", "2i", 0.4423, 0.1636, 0.603], ["O", "2i", 0.4921, 0.1821, 0.1502], ["H", "2i", 0.1297, 0.7301, 0.5309], ["H", "2i", 0.1476, 0.2856, 0.8231], ["H", "2i", 0.1609, 0.7239, 0.0264], ["H", "2i", 0.297, 0.8395, 0.6757], ["H", "2i", 0.3156, 0.8293, 0.9426], ["H", "2i", 0.3226, 0.1723, 0.9574], ["H", "2i", 0.3596, 0.1678, 0.6916], ["H", "2i", 0.4712, 0.2998, 0.1698], ["H", "2i", 0.5035, 0.276, 0.6033], ["I", "2i", 0.1667, 0.4978, 0.2855]], "relaxed_in": "r²SCAN+rVV10", "starting_structure": "a measured one from the Crystallography Open Database"}}, "values": {"exfoliation_energy_meV_per_Å2": 30.7, "exfoliation_energy_meV_per_atom": 46, "exfoliation_energy_without_relaxing_the_layer_meV_per_Å2": 53.2, "layer_band_gap_eV": 4.57, "layer_gap_is_direct": null, "layer_least_direct_gap_eV": 4.57, "layer_least_direct_gap_at": "Γ", "layer_band_gap_hse06_eV": 5.09, "layer_band_gap_with_spin_orbit_eV": 4.34, "layer_ionisation_energy_eV": 6.94, "layer_electron_affinity_eV": 2.37, "layer_magnetic_order": "none", "layer_thickness_between_outermost_nuclei_Å": 7.39, "layer_strain_when_freed_percent": {"least": -0.4, "greatest": 0.6}, "layer_spacing_in_the_crystal_Å": 8.0, "shortest_contact_between_layers_Å": 2.59}, "ground_state": {"method": "r²SCAN+rVV10", "program": "dft", "energy_above_hull_meV_per_atom": 0, "magnetic_order": "none"}, "notes_on_the_results": {"notes": ["The layer changes its shape when it's freed, with atoms moving by up to 0.7 Å.", "The layer's gap comes out indirect, with its valence top at k = (0, 0.5) and its conduction bottom at Γ, but by under 0.1 eV, too little for the method to settle.", "In HSE06, by the DFT code, at the same positions and without spin–orbit coupling, the layer's gap is 5.09 eV, direct or nearly so. The crystal's gap in HSE06 is 4.82 eV.", "In the DFT code's r²SCAN+rVV10, the layer's gap is 4.34 eV with spin–orbit coupling and 4.57 eV without."]}, "run_times": {"this_property": ["r²SCAN+rVV10 single point, 10 runs (32 atoms): from 8 s (12 k-points, cell with vacuum) to 11 s (48 k-points) on 16 vCPUs (AMD EPYC), summing to 93 s.", "r²SCAN+rVV10 relaxation in a fixed cell, 6 runs (32 atoms): from 14 s (12 k-points, cell with vacuum, 4 steps) to 21 s (12 k-points, cell with vacuum, 10 steps) on 16 vCPUs (AMD EPYC), summing to 1.7 min.", "r²SCAN+rVV10 single point with band energies, 4 runs (32 atoms, 12 k-points, cell with vacuum): from 15 s (bands at 28 k-points) to 30 s (bands at 63 k-points) on 16 vCPUs (AMD EPYC), summing to 85 s.", "HSE06 single point with band energies (32 atoms, 6 k-points, bands at 4 k-points, cell with vacuum): 49 s on 32 vCPUs (AMD EPYC).", "HSE06 single point with band energies (32 atoms, 3×3×3 k-mesh, bands at 3 k-points): 37 s on 16 vCPUs (AMD EPYC).", "r²SCAN+rVV10+SOC single point with band energies, 2 runs (32 atoms, 12 k-points, cell with vacuum): 30 s (with a search for the band edges over many further k-points) and 40 s (bands at 12 k-points) on 16 vCPUs (AMD EPYC).", "Together these used 2.2 vCPU-hours."]}}